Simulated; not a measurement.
{"formula": "ZrCoNi", "space_group": "Imma", "property": "electric field gradients and quadrupole couplings", "method": {"name": "r²SCAN", "program": "our DFT code", "known_error": "In our tests on 74 crystals, none a known magnet or with a U, 83 quadrupole couplings lay typically 10% from the measured ones, but small ones can be far off, and in four salts with nearly degenerate d orbitals Fe's Mössbauer splittings were mostly 1.6 to 3 times too large."}, "notes": ["The gradients are for atoms at rest. Vzz is the tensor's principal value of largest size. A coupling is the size of eQVzz/h, for the isotope's tabulated quadrupole moment Q (Stone, IAEA, INDC(NDS)-0833, 2021).", "The gradient at Ni is less sure than the known error says. In our repeats of gradients over 0.3 × 10²¹ V/m² that passed our other checks, our DFT code's and VASP's sizes differed by over a quarter at 17 of 48 sites of Ni and 12 of 44 of Ir, against 4% of all others.", "The gradients are those of the magnetic state, whose order, uneven filling of the orbitals or slight distortion can give a site a gradient or an asymmetry that the structure's symmetry forbids. Where it makes a site's atoms differ, the largest is given. An NQR line leaves out the hyperfine field of that order, which would split it.", "The remaining notes are on the crystal's structure and ground state.", "r²SCAN puts the magnetic metals Cr, Fe and Co too low in energy beside many of their compounds, so one that has been made can seem unstable, most of all where that element is among its competing phases.", "r²SCAN can give a metal moments that are too large, or that the real one lacks, and can choose the wrong order."], "caution": "Some of these results are doubtful; see the notes after them.", "structure": {"cell": {"a": 4.911, "b": 4.805, "c": 7.03}, "sites": [["Zr", "4e", 0, 0.25, 0.6282], ["Co", "4a", 0, 0, 0], ["Ni", "4c", 0.25, 0.25, 0.25]], "relaxed_in": "r²SCAN", "starting_structure": "a calculated one from the Materials Project"}, "values": {"sites": {"Zr": {"Vzz_1e21_V_per_m2": -0.94, "asymmetry": 0.49, "isotope": "91Zr", "quadrupole_coupling_size_MHz": 4.01, "highest_NQR_line_MHz": 1.15}, "Co": {"Vzz_1e21_V_per_m2": -2.56, "asymmetry": 0.42, "Vzz_axis": "at 72° to its shortest bond (to Co)", "isotope": "59Co", "quadrupole_coupling_size_MHz": 26.0, "highest_NQR_line_MHz": 5.47}, "Ni": {"Vzz_1e21_V_per_m2": -3.42, "asymmetry": 0.2, "isotope": "61Ni", "quadrupole_coupling_size_MHz": 13.4, "highest_NQR_line_MHz": 6.74}}}, "ground_state": {"method": "r²SCAN", "program": "our DFT code", "energy_above_hull_meV_per_atom": 61, "magnetic_order": "antiferromagnetic"}, "notes_on_the_results": {"notes": ["By Löwdin's projections, Co's d orbitals hold 7.80 electrons, and dxy + dx²−y² − (dxz + dyz)/2 − dz² is −0.04, with z along the axis of Vzz. These counts move charge from anions to cations, so they compare only between sites with like neighbours, and to about 0.03 electron. A positive imbalance makes Vzz more positive, but uneven p orbitals, which aren't counted, often outweigh it.", "At Zr and Ni, a coarser mesh of k-points may change the gradient by up to a quarter, or by 0.04 × 10²¹ V/m² where it is small.", "The remaining notes are on the crystal's structure and ground state.", "In its magnetic order, a distortion strains the crystal by up to 0.2% and shifts atoms by up to 0.02 Å, which is averaged out in the structure that is given."]}, "run_times": {"this_property": ["Our DFT code, r²SCAN single point with electric field gradients, 2 runs (12 atoms, spin-polarised): 42 s (500 k-points) and 88 s (1,183 k-points) on 16 vCPUs (AMD EPYC).", "Our DFT code, r²SCAN single point (12 atoms, 576 k-points, spin-polarised): 74 s on 16 vCPUs (AMD EPYC).", "Together these used 54 vCPU-minutes."]}}